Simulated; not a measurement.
{"formula": "Ti6Co5Pt", "space_group": "Immm", "property": "magnetic moments under pressure", "method": {"name": "r²SCAN, from cells of slightly less and more volume with the shape and atoms relaxed, at 0 K", "program": "dft", "known_error": "In our tests of r²SCAN on three strongly magnetic metals, the net moment's fall with pressure was within 12% of the measured one in two of them, but three times too small in YFe₂, and in 29 crystals whose d ln m/d ln V was 1 or more, another meta-GGA found no magnetic order in half, and typically differed by a factor of two in the rest."}, "notes": ["The values leave out spin–orbit coupling.", "The remaining notes are on the crystal's structure and ground state.", "r²SCAN puts the magnetic metals Cr, Fe and Co too low in energy beside many of their compounds, so one that has been made can seem unstable, most of all where that element is among its competing phases.", "r²SCAN can give a metal moments that are too large, or that the real one lacks, and can choose the wrong order."], "structure": {"cell": {"a": 4.27, "b": 6.058, "c": 12.805}, "sites": [["Ti", "4g", 0, 0.2387, 0], ["Ti", "8l", 0, 0.2556, 0.3288], ["Co", "2b", 0, 0.5, 0.5], ["Co", "4i", 0, 0, 0.1656], ["Co", "4j", 0.5, 0, 0.335], ["Pt", "2c", 0.5, 0.5, 0]], "relaxed_in": "r²SCAN", "starting_structure": "a calculated one from the Alexandria database"}, "values": {"log_moment_slope_with_log_volume": 1.79, "hydrostatic_bulk_modulus_GPa": 169}, "ground_state": {"method": "r²SCAN", "program": "dft", "energy_above_hull_meV_per_atom": 13, "magnetic_order": "ferromagnetic"}, "notes_on_the_results": {"notes": ["With 2% less and more volume (steps of 0.02 in ln V), and the shape and atoms relaxed, in the same magnetic order, the pressure changes by +3.52 and −3.23 GPa, which is a bulk modulus of 169 GPa. Each 1% of volume changes a by 0.33%, b by 0.33% and c by 0.34%.", "The integral of the spin density's size, which is 0.79 μB per atom, changes by −3.52% when squeezed and by +3.64% when stretched, so d ln m/d ln V is 1.79. The net moment changes by +0.013 and −0.018 μB per formula unit."]}, "run_times": {"this_property": ["r²SCAN relaxation in a fixed cell, 6 runs (12 atoms, 540 k-points, spin-polarised): from 12 s (1 step) to 69 s (3 steps) on 16 vCPUs, summing to 4.2 min."]}}